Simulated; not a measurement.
{"property": "binding of a point defect to a dislocation", "host": "Si", "host_structure": "diamond-cubic", "dislocation": "perfect 60° dislocation", "burgers_vector": "1/2⟨110⟩, 3.85 Å long", "line": "⟨110⟩", "glide_plane": "{111}", "form": "glide set, with a 5/7 ring and its core atoms paired along the line (rings as seen along the line)", "defect": "interstitial Li", "series": ["Interstitials at the perfect 60° dislocation (glide set) in Si, by defect", "Interstitial Li at the dislocations of Si, by dislocation", "Interstitial Li at the perfect 60° dislocation (glide set) in diamond-cubic elements, by host"], "definition": "The defect's energy in the perfect crystal less that at its best place found at the core, each over the same cell without it, so that a positive value means attraction. The defect is defined by the atoms added and removed, and may take any shape. The main value has the Fermi level at the middle of each method's own gap, and on each side the charge that HSE06 makes stable there, among those found. The cores' own bands keep their filling.", "cell": "A periodic cell of 576 atoms, 15.4 Å long along the line, has two straight dislocations of opposite sign. Each lies 18 Å from the nearest other, and the cell was strained to cancel its mean stress, except along the line. They were begun undissociated, and the cell is too small for widely split partials. One dislocation takes the defect.", "method": "Plane-wave PAW DFT in our DFT code, at 0 K, with no vibrations or spin–orbit coupling. Every run has a cutoff of 330 eV (the middle of its fade, and below the program's default for many elements) and Gaussian smearing of 0.01 eV. r²SCAN relaxed the structures, at its own lattice. The values in HSE06 and a dielectric-dependent r²SCAN hybrid (8.5% exact exchange, which is 1/ε∞ in r²SCAN) are single points on those. Each supercell's energy follows our DFT code's search for lower electronic states, magnetic ones included. The reference is a perfect supercell of 576 atoms with the same length along the line. Forces are under 0.02 eV/Å, at the k-point (¼, ¼, ¼). Charged cells have Kumagai and Oba's correction, with r²SCAN's static permittivity (a mean of 11.7), and the two cells are aligned by the potential at the atoms farthest from the cores. A charge counts only where our own test finds its carriers bound to the defect, and not spread through the cell or along a core. A carrier that only a hybrid's own relaxation would trap is missed.", "search": "At the core the learned potential PET-MAD made 96 relaxations, from unlike hollows and other places and from random leaps. At each charge of the main search another learned potential relaxed 76 starts. In 48 more in all, the interstitial had changed places with a near atom. DFT relaxed 8 structures: the lowest of those, and at other charges its own lowest. The perfect crystal was searched likewise, with 2 in DFT.", "known_errors": "This kind of calculation missed its small check against measurements. In Si, r²SCAN binds neutral O 44% and neutral B 90% more strongly than measured, and neutral Au 53% more weakly, though measurements average over sites. A weaker check of sites, mostly against images of nitride alloys, passed with 9 of 10: in eight cases in GaN, AlN and diamond (four from one experiment) r²SCAN puts the solute on the observed side of the core, as its size alone would, and in GaN it picks the dislocation that gathers more Al, but not the one that gathers more Mg. Binding energies in other hosts, and the charge levels, are unchecked. In 15 repeats, a cell with 1.8 times the atoms changed r²SCAN's binding by 0.025 eV (3%) on average, and by up to 0.08 eV (20%) for a charged dopant in GaAs. In 5, a longer line changed it by 0.016 eV (1%) on average. In 29 random cases, two searches from different seeds, one twice as wide and neither with exchanges of atoms, gave main values within 0.05 eV in 25. For a vacancy and an interstitial in SiC they differed by 0.6 and 0.7 eV (19 and 66%). In 6 cases the energy at some charge differed by over 0.1 eV, so the other charges and the levels are less sure. On 67 bindings in 14 semiconductors, r²SCAN in VASP differed by 0.024 eV (2%) on average, and at most by 0.18 eV (43%), for Cu in InP. That leaves out five in which VASP ended in another spin state, and those in which it gave no value. In 58 tests of r²SCAN, PBEsol and RPBE on small cells, these settings gave forces within 0.5% of those at 600 eV with the default cores.", "doubts": ["Some of these results are doubtful; see the notes after them."], "charge": {"at_the_core": 1, "in_the_perfect_crystal": 1}, "binding_energy_eV": {"r²SCAN": 0.53, "HSE06": 0.47, "dielectric-dependent r²SCAN hybrid": 0.52}, "agreement": "All find attraction. They span 0.06 eV, or 12% of their mean size.", "by_charge": {"+3": {"r²SCAN at the core": "leaves holes in a band", "r²SCAN in the perfect crystal": "not calculated"}, "+1": {"r²SCAN at the core": "12 Si at 2.77–3.40 Å, 0.0 μB", "r²SCAN in the perfect crystal": "10 Si at 2.44–2.75 Å, 0.0 μB", "binding_eV": {"r²SCAN": 0.53, "HSE06": 0.47}}, "0": {"r²SCAN at the core": "leaves electrons in a band", "r²SCAN in the perfect crystal": "leaves electrons in a band"}, "−1": {"r²SCAN at the core": "leaves electrons in a band", "r²SCAN in the perfect crystal": "not calculated"}}, "charge_levels": {"about": "Transitions between the charges that count, in eV above the perfect crystal's valence edge, so with no shallow, hydrogen-like ones. HSE06 has only the charges that r²SCAN makes stable, or nearly so, in or near its gap, at the core or in the crystal. The core's are given only within the window in which the clean core stays neutral, as judged by the clean array's bands and by opening a bond to trap two carriers.", "r²SCAN": {"crystal's_gap": 0.77, "in_the_perfect_crystal": "none found", "window": [0.21, 0.34], "at_the_core": "none found", "binding_eV_with_the_Fermi_level_at_the_window's_ends": [0.53, 0.53]}, "HSE06": {"crystal's_gap": 1.15, "in_the_perfect_crystal": "none found", "window": [0.23, 0.73], "at_the_core": "none found", "binding_eV_with_the_Fermi_level_at_the_window's_ends": [0.47, 0.47]}}, "by_place": {"about": "r²SCAN's binding at each unlike place that it relaxed, with the charge +1 there and in the perfect crystal.", "columns": ["x from the core's middle (Å)", "y", "the clean site's volume (% over the crystal's)", "nearest atoms", "binding (eV)"], "rows": [[-0.4, -0.8, 6.6, "12 Si at 2.77–3.40 Å", 0.53], [-0.7, 0.3, 3.5, "9 Si at 2.69–3.34 Å", 0.52], [0.4, -1.9, 6.7, "9 Si at 2.61–3.05 Å", 0.36]]}, "structures_in_r²SCAN": {"about": "Of the main states. Atoms are given in Å from the guest, with z along the line, and at the core y normal to {111}. The crystal's nearest neighbours are 2.36 Å apart. An interstitial's clean site is the six nearest atoms of the clean cell. A Löwdin charge depends on its basis, and suits only a comparison of the two places.", "clean_core": {"period_ang": 7.7, "in_7.70_ang_of_line": {"rings_of_3_4_5_or_7_atoms": {"5": 5, "7": 6}, "atoms_without_their_four_usual_neighbours": {}}, "shortest_and_longest_bonds_ang": {"Si–Si": [2.28, 2.54]}, "least_and_greatest_bond_angle_deg": [91, 138]}, "at_the_core": {"ang_from_the_core's_middle": 0.9, "side": "away from the extra half-plane (stretched)", "clean_site's_Voronoi_volume_percent_over_the_crystal's": 6.6, "electron's_potential_energy_at_the_clean_site_over_the_far_atoms'_eV": -0.16, "nearest_atoms": "12 Si at 2.77–3.40 Å", "host_atoms_that_moved_over_0.3_bonds": 0, "Lowdin_charge_e": 0.76, "moment_added_to_the_cell_muB": 0.0, "charge_correction_eV": 0.07, "atoms": ["Li 0.00 0.00 0.00", "Si 1.98 1.15 -1.56", "Si -2.02 0.09 1.90", "Si 2.87 0.12 0.40", "Si -2.06 0.12 -2.07", "Si -0.15 1.32 2.61", "Si -0.16 -2.92 0.18", "Si -0.18 1.34 -2.67", "Si -1.45 -2.20 -1.82", "Si 2.30 -2.23 0.38", "Si -3.15 0.91 -0.12", "Si -1.45 -2.23 2.06", "Si 2.14 1.07 2.41", "Si -0.52 3.41 1.51"]}, "in_the_perfect_crystal": {"nearest_atoms": "10 Si at 2.44–2.75 Å", "host_atoms_that_moved_over_0.3_bonds": 0, "Lowdin_charge_e": 0.75, "moment_added_to_the_cell_muB": 0.0, "charge_correction_eV": 0.07, "atoms": ["Li 0.00 0.00 0.00", "Si 1.15 -0.81 -1.99", "Si 0.00 2.44 0.00", "Si -2.30 -0.81 0.00", "Si 1.15 -0.81 1.99", "Si -2.24 1.58 0.00", "Si 1.12 1.58 -1.94", "Si -1.12 -1.59 -1.94", "Si 1.12 1.58 1.94", "Si -1.12 -1.59 1.94", "Si 2.24 -1.59 0.00"]}}, "notes_on_the_results": {"doubts": ["In r²SCAN the clean cell would itself take up charge at that Fermi level, so the neutral line isn't the true reference there."]}, "run_times": ["r²SCAN relaxation of the host alone in the dipole's cell, with a search for lower electronic states, in our DFT code (576 atoms): 521 s on 32 vCPUs (Intel Xeon).", "a search of a defect's sites and shapes, with the learned potential PET-MAD, 2 runs (576 atoms): 196 to 414 s each on 16 vCPUs (Intel Xeon).", "r²SCAN relaxation of the defect in the dipole's cell, with a search for lower electronic states, in our DFT code, 8 runs (577 atoms): 27 to 58 s each on one H100.", "relaxations with a learned potential, and not DFT, 10 runs (577 atoms): 4 to 18 s each on one shared H100.", "HSE06 single point of the defect in the dipole's cell, with a search for lower electronic states, in our DFT code (577 atoms): 50 s on one H100.", "HSE06 single point of the host alone in the dipole's cell, with a search for lower electronic states, in our DFT code (576 atoms): 46 s on one H200.", "r²SCAN relaxation of carriers that the clean core traps, in the dipole's cell, with a search for lower electronic states, in our DFT code, 2 runs (576 atoms): 480 to 506 s each on 32 vCPUs (AMD EPYC).", "dielectric-dependent r²SCAN hybrid single point of the defect in the dipole's cell, with a search for lower electronic states, in our DFT code (577 atoms): 65 s on one H100.", "dielectric-dependent r²SCAN hybrid single point of the host alone in the dipole's cell, with a search for lower electronic states, in our DFT code (576 atoms): 60 s on one H200.", "r²SCAN relaxation of the host alone in the perfect supercell, with a search for lower electronic states, in our DFT code (576 atoms): 321 s on 32 vCPUs (AMD EPYC).", "r²SCAN relaxation of the defect in the perfect supercell, with a search for lower electronic states, in our DFT code, 2 runs (577 atoms): 25 to 32 s each on one H100.", "HSE06 single point of the defect in the perfect supercell, with a search for lower electronic states, in our DFT code (577 atoms): 47 s on one H100.", "HSE06 single point of the host alone in the perfect supercell, with a search for lower electronic states, in our DFT code (576 atoms): 47 s on one H100.", "dielectric-dependent r²SCAN hybrid single point of the defect in the perfect supercell, with a search for lower electronic states, in our DFT code (577 atoms): 60 s on one H100.", "dielectric-dependent r²SCAN hybrid single point of the host alone in the perfect supercell, with a search for lower electronic states, in our DFT code (576 atoms): 56 s on one H200."]}